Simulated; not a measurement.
{"formula": "Li2TiOsO6", "space_group": "R3", "property": "relaxed structure and formation energy", "method": {"name": "r²SCAN", "program": "dft", "known_error": "On oxides and halides in our tests, it missed measured formation enthalpies by 0.07 eV per atom and volumes by 1% on average. Its competing phases and elements may have used any of our builds. Put on one zero, their energies agreed within 0.13 meV per atom in nine of ten, but about one magnetic run in fifty ended in another state."}, "notes": ["A learned potential took the relaxation's first steps, and DFT finished it. No distortion of lower symmetry was looked for, except any that an order of spins or orbitals brings, so the crystal may be unstable against one.", "The values with spin–orbit coupling rest on a further run, with no atom moved and the spins started along c. All the others leave it out.", "The hull is built from a list of measured and predicted phases of these elements, in the same method. Most of those were relaxed by a learned potential and then loosely by DFT, which in a few left the potential's cell as it was.", "In our tests the cohesive energies of 22 transition metals missed by 0.4 eV per atom on average, and a compound carries its elements' errors in proportion.", "The states at the Fermi level are averaged over about 0.1 eV.", "A label such as Li1 counts that element's sites, in the structure's order.", "The formation energy is relative to bcc Li, ω-Ti (lower in r²SCAN than its usual form), hcp Os and O₂ molecules.", "Our list of phases has no other structure of this formula, so none was compared.", "Without a U, r²SCAN can turn an insulating oxide or halide with moments into a metal.", "The magnetic orders were compared without spin–orbit coupling, which is strong on Os, and can change which is lowest.", "r²SCAN can give a metal moments that are too large, or that the real one lacks, and can choose the wrong order."], "caution": "Some of these results are doubtful; see the notes after them.", "structure": {"cell": {"a": 5.04, "c": 13.353}, "sites": [["Li", "3a", 0, 0, 0], ["Li", "3a", 0, 0, 0.5002], ["Ti", "3a", 0, 0, 0.2174], ["Os", "3a", 0, 0, 0.714], ["O", "9b", 0.0008, 0.3816, 0.458], ["O", "9b", 0.0522, 0.7091, 0.2929]], "relaxed_in": "r²SCAN", "before_relaxation": {"source": "a calculated one, made by putting other elements into a structure from the Materials Project or the Crystallography Open Database and relaxing it with the learned potential PET-OMat", "space_group": "R3", "cell": {"a": 5.097, "c": 13.519}, "sites": [["Li", "3a", 0, 0, 0], ["Li", "3a", 0, 0, 0.4979], ["Ti", "3a", 0, 0, 0.2178], ["Os", "3a", 0, 0, 0.7143], ["O", "9b", 0.0003, 0.3829, 0.4589], ["O", "9b", 0.0525, 0.7111, 0.2942]]}}, "values": {"formation_energy_eV_per_atom": -2.128, "energy_above_hull_meV_per_atom": 37, "cohesive_energy_eV_per_atom": 5.43, "band_gap_eV": 0.0, "states_at_fermi_level_per_eV_per_atom": 0.29, "unenhanced_sommerfeld_coefficient_mJ_per_K2_per_mol_of_atoms": 0.67, "density_g_per_cm3": 5.9, "volume_Å3_per_atom": 9.79, "magnetic_order": "antiferromagnetic", "kind_of_order_is_decided_in_this_method": false, "net_moment_μB_per_formula_unit": 0.0, "formation_energy_with_spin_orbit_eV_per_atom": -2.133, "band_gap_with_spin_orbit_eV": 0.0, "states_at_fermi_level_with_spin_orbit_per_eV_per_atom": 0.31, "dimensions_of_bonding": 3, "is_polar": true, "nearest_neighbours_Å": {"Os–O": 1.88, "Ti–O": 1.9, "Li–O": 1.99}, "neighbours": {"Li1": "6 O (3 at 1.99 and 3 at 2.29 Å) [LiO₆ octahedron, uneven bonds, angles 73 to 113°]", "Li2": "6 O (3 at 2.00 and 3 at 2.28 Å) [LiO₆ octahedron, uneven bonds, angles 71 to 112°]", "Ti": "6 O (3 at 1.90 and 3 at 2.00 Å) [TiO₆ octahedron, angles 86 to 95°]", "Os": "6 O (3 at 1.88 and 3 at 1.93 Å) [OsO₆ octahedron]", "O1": "1 Os at 1.88 Å, 2 Li at 2.00 and 2.29 Å and 1 Ti at 2.00 Å", "O2": "1 Ti at 1.90 Å, 1 Os at 1.93 Å and 2 Li at 1.99 and 2.28 Å"}, "shortest_distances_of_other_pairs_Å": {"Li–Os": 2.85, "Li–Ti": 2.9, "Ti–Os": 3.64, "Li–Li": 3.66}, "lowest_mixture_of_other_formulas": [{"formula": "Li2TiO3", "space_group": "C2/c", "share_of_atoms": 0.48, "formation_energy_eV_per_atom": -2.871, "structure_is_from": "the Materials Project"}, {"formula": "LiOs2O6", "space_group": "P321", "share_of_atoms": 0.36, "formation_energy_eV_per_atom": -1.347, "structure_is_from": "Alexandria"}, {"formula": "OsO4", "space_group": "C2/c", "share_of_atoms": 0.1, "formation_energy_eV_per_atom": -1.023, "structure_is_from": "the Materials Project"}, {"formula": "TiO2", "space_group": "I4_1/amd", "share_of_atoms": 0.06, "formation_energy_eV_per_atom": -3.326, "structure_is_from": "the Materials Project"}], "energy_above_that_mixture_meV_per_atom": 37}, "notes_on_the_results": {"notes": ["Through its 6 O, Li1 shares a face with 1 Ti, edges with 3 Os, and corners with 6 Li (Li–O–Li 117 to 118°) and 3 Ti. Through its 6 O, Li2 shares a face with 1 Os, edges with 3 Ti, and corners with 6 Li (Li–O–Li 117 to 118°) and 3 Os. Through its 6 O, Ti shares a face with 1 Li, edges with 3 Li, and corners with 3 Li and 6 Os. Through its 6 O, Os shares a face with 1 Li, edges with 3 Li, and corners with 3 Li and 6 Ti.", "The TiO₂ in the mixture lies 14 meV per atom below its usual form, which is in space group P4_2/mnm (COD 9001681).", "The magnetic order is undecided, since the states that were compared may fill their orbitals differently.", "In its magnetic order, a distortion shifts atoms by up to 0.01 Å, which is averaged out in the structure that is given.", "It has no gap, as the valence and conduction bands overlap, by at least 0.61 eV.", "With spin–orbit coupling it has no gap, as the valence and conduction bands overlap by at least 0.54 eV. Without it there is none, as they overlap by at least 0.61 eV. The two overlaps come from different k-points, so a change in them needn't all be the coupling's."]}, "run_times": {"relaxation_and_ground_state": ["r²SCAN single point, 7 runs (10 atoms): from 13 s (320 k-points, light settings) to 25 s (400 k-points, spin-polarised, light settings) on 4 vCPUs (Intel Xeon), summing to 2.2 min.", "r²SCAN single point, 14 runs (spin-polarised): from 12 s (20 atoms, 196 k-points, light settings) to 56 s (20 atoms, 500 k-points) on 16 vCPUs, summing to 5.8 min.", "r²SCAN relaxation, 3 runs (spin-polarised): from 29 s (20 atoms, 242 k-points, 9 steps) to 94 s (20 atoms, 224 k-points, 8 steps) on 16 vCPUs (Intel Xeon), summing to 2.6 min.", "r²SCAN single point with band energies, 3 runs (20 atoms, 500 k-points, spin-polarised): from 56 s (bands at 15 k-points) to 2.4 min (bands at 621 k-points) on 16 vCPUs (Intel Xeon), summing to 5.2 min.", "r²SCAN single point with density of states (20 atoms, 108 k-points, 864-point k-mesh for the density of states, spin-polarised): 40 s on 16 vCPUs (Intel Xeon).", "r²SCAN+SOC single point with density of states (20 atoms, 108 k-points, 864-point k-mesh for the density of states): 2.1 min on 16 vCPUs (Intel Xeon).", "r²SCAN+SOC single point with band energies (20 atoms, 108 k-points, bands at 14 k-points): 81 s on 16 vCPUs (Intel Xeon).", "Together these used 4.9 vCPU-hours."]}}